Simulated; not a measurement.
{"formula": "MgCd3Te4", "space_group": "Amm2", "property": "point defect", "of": {"defect": "In on Cd's site", "site": ["Cd", "2a", 0, 0, 0.498]}, "method": {"name": "DD-RSH-CAM supercell at one k-point, with the atoms held where r²SCAN+rVV10 left them after a search in PBEsol, and corrected for its size", "program": "VASP 6.6.1, with our DFT code for the band gap and the permittivities, and pydefect 0.10.1 for the correction", "known_error": "Seventeen donors' levels were 0.19 eV from measured ones on average, but the six deeper than 0.1 eV were 0.4 off and the worst 1.7."}, "notes": ["Charges from +1 to −1 were calculated, in a supercell of 48 atoms whose images lie 12.2 Å apart. There, at one mean-value k-point, away from Γ, VASP relaxed eleven defect structures with PBEsol, and then, with r²SCAN+rVV10, the best at each charge that the defect held. A relaxation stops, often at its first step in the second functional, once it is predicted to gain under 4 meV more in the first or 8 meV in the second, and that gain is counted. One that runs out of steps may have up to 50 meV left. The size correction (after Kumagai and Oba) uses a static permittivity of 9.5. Of two sites it is on the one that is lowest at a charge of +1, by 0.02 eV in PBEsol. Its other charges were started only there, and on another site its levels may differ.", "VASP then ran DD-RSH-CAM on four of the defect's structures and on the perfect cell, with the atoms held. Those are the states that were stable in r²SCAN or might become so, and the hybrid hasn't tested any other charge. The valence-band top is the perfect cell's highest level, moved by r²SCAN's step from its k-point to the true top, and the gap of 2.4 eV is DD-RSH-CAM's by our DFT code. These values leave out spin–orbit coupling, which narrows the ground state's gap by 0.25 eV. DD-RSH-CAM's share of exact exchange falls from 100% at short range to 15% at long range, which is the inverse of the crystal's electronic permittivity, and is half way between at 0.4 Å.", "The remaining notes are on the crystal's structure and ground state.", "The gap in r²SCAN+rVV10 is typically 20 to 30% too narrow, by our tests.", "With spin–orbit coupling a gap in r²SCAN+rVV10 is usually too narrow, so it needn't be nearer the real one than the gap without."], "caution": "Some of these results are doubtful; see the notes after them.", "values": {"host_band_gap_eV": 2.38, "stable_charges": [1, -1], "further_charges_may_be_stable": true, "transition_levels": [{"charges": "+1/-1", "above_valence_band_eV": 2.23, "below_conduction_band_eV": 0.15}]}, "structure": {"cell": {"a": 4.596, "b": 9.184, "c": 12.992}, "sites": [["Mg", "2a", 0, 0, 0], ["Cd", "2a", 0, 0, 0.498], ["Cd", "4e", 0.5, 0.2488, 0.249], ["Te", "2b", 0.5, 0, 0.1212], ["Te", "2b", 0.5, 0, 0.6239], ["Te", "4d", 0, 0.247, 0.8752]], "relaxed_in": "r²SCAN+rVV10", "starting_structure": "a calculated one, made by putting other elements into a structure from the Materials Project or the Crystallography Open Database and relaxing it with the learned potential PET-OMat"}, "ground_state": {"method": "r²SCAN+rVV10", "program": "our DFT code", "energy_above_hull_meV_per_atom": 2, "magnetic_order": "none"}, "notes_on_the_results": {"notes": ["As the Fermi level rises through the gap, the defect's charge goes from +1 to −1. (+1/−1) lies 2.23 eV above the valence-band top and 0.15 eV below the conduction-band bottom. It takes more than one electron at once, but there the charge 0 lies 0.03 eV higher, so near that a negative U isn't shown.", "Counting from the valence-band top, the study from r²SCAN+rVV10's energies, in HSE06's gap of 1.9 eV, has (+1/0) at 1.76 eV. That puts (+1/0) 0.16 eV below HSE06's conduction-band bottom. That study's energy at a charge of 0 isn't plain r²SCAN's, whose self-interaction tends to spread a carrier. The trapped electron's energy is taken from its orbital, as calculated in the same structure without that carrier. Not all of that study's levels are settled.", "At a charge of +1, it has 4 Te at 2.80 Å, where Cd had 4 Te at 2.82 Å. At a charge of −1, it has 3 Te at 3.00 to 3.04 Å, 1 Mg at 3.15 Å and 2 Cd at 3.28 to 3.33 Å, where Cd had 4 Te at 2.82 Å (of which 1 Te is now 4.41 Å away), and lies 2.0 Å off the site.", "At a charge of −1 it has moved so far that it is really an interstitial beside a vacancy. Only the nearest neighbours are listed, so longer bonds may be left out.", "No starting structure put a second electron into the first one's distortion, so a state with two may lie lower than any here, which would deepen its level or add one."]}, "run_times": {"this_property": ["Our DFT code, r²SCAN DFPT permittivity and Born charges with their ground state (8 atoms, 54 k-points, 250-point k-mesh for the density and further k-points of its own for the field's response): 83 s on 16 vCPUs (AMD EPYC).", "Our DFT code, RPA@r²SCAN dielectric matrix at one q-point with its ground state (8 atoms, 2 k-points, 1,144 empty bands, 150 eV screening cutoff): 20 s on 16 vCPUs (AMD EPYC).", "Our DFT code, DD-RSH-CAM single point (8 atoms, 45 k-points): 55 s on 16 vCPUs (AMD EPYC).", "Our DFT code, DD-RSH-CAM's screened stand-in single point with band energies (8 atoms, 45 k-points, bands at 1 k-point): 72 s on 16 vCPUs (AMD EPYC).", "Our DFT code, r²SCAN single point, 2 runs (8 atoms): 6 s (32 k-points) and 13 s (128 k-points) on 4 vCPUs (AMD EPYC).", "Our DFT code, r²SCAN single point with band energies, 3 runs (8 atoms): from 6 s (32 k-points, bands at 10 k-points) to 23 s (32 k-points, bands at 63 k-points) on 4 vCPUs, summing to 42 s.", "Our DFT code, HSE06 single point with band energies (8 atoms, 45 k-points, bands at 1 k-point): 48 s on 16 vCPUs (AMD EPYC).", "Our DFT code, r²SCAN DFPT Γ-point phonons, permittivity and Born charges with their ground state (8 atoms, 54 k-points, 250-point k-mesh for the density and further k-points of its own for the field's response): 3.9 min on 4 vCPUs (AMD EPYC 9R45).", "pydefect, finite-size charge corrections, 16 runs: 2 to 3 s each on 4 vCPUs, summing to 33 s.", "Its runs, timed or not, include those on the perfect crystal, and the semilocal search for the defect's structures."]}}